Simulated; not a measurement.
{"material": "amorphous SiO₂/largely crystalline HfO₂ with an oxide layer of 75% Pa and 25% V", "family": "dipole layers between amorphous silica and largely crystalline hafnia", "design": {"dopant": "V", "codopant": "Pa", "share": 75}, "added_cations_1e14_per_cm2": {"Pa": 5.44, "V": 1.81}, "method": "Learned potentials made this structure. NEP89 quenched the two films, and PET-MAD relaxed them, and then, with every mass set to 25 u, melted the middle of the stack at 5000 K, held it at 3200 K for 4.5 ps, cooled it to 1400 K in 9 ps and then to 100 K, and relaxed it. r²SCAN at 500 eV (PAW, Γ point, dipole correction) then relaxed it for up to 12 steps, towards 0.12 eV/Å. Atoms tagged 0 stayed where the potentials put them, and those tagged 2 moved as one body. The undoped stacks' and crystalline oxides' values were calculated beforehand in the DFT code, with the same PAW files. A threshold shift is the vacuum step of a blank, which is the same stack with a layer of HfO₂, less this stack's.", "check_against_measurements": "This method missed its check: for six elements, differences between mean shifts were 0.32 V off, where 0.25 was allowed and predicting no change gives 0.44. That supports a large change's direction, and not its size. The other quantities are unchecked. No measured shift was compared for Pa. No measured shift was compared for V.", "limits": "There is no silicon channel, gate metal or fixed charge, and the layer was put at the interface by hand. The potentials have no explicit long-range electrostatics. PET-MAD's energies favour large dipoles more than r²SCAN's do, so it probably exaggerates differences between layers. The slab's free faces can set its gap. The melt's height is fixed by an assumed volume for each oxide, which the added thickness mostly repeats.", "note": "This is one small glass. Its step scatters from glass to glass by 0.6 to 1.2 V, depending on the layer, so only the mean of many is a prediction. A state's shares are as the DFT code divides it among the atoms, and another division would give other shares.", "zero_of_the_shifts": "The blank only adds HfO₂ to HfO₂, which should shift nothing, yet its vacuum step lies 0.26 ± 0.05 V from that of the stack with no layer, for an unknown cause. So the zero of these shifts is unsure by about that much, and those from the blank were mostly more negative than the measured ones.", "threshold_shift_of_all_cells_V": {"mean": -0.267, "standard_error": 0.06, "cells": 127, "mean_from_the_stack_with_no_layer": -0.001}, "r2SCAN": {"vacuum_step_hafnia_less_silica_eV": -1.361, "slab_gap_eV": 2.792, "highest_filled_state_shares": {"Si": 0.0, "O": 0.95, "Hf": 0.05, "Pa": 0.0, "V": 0.0}, "lowest_empty_state_shares": {"Si": 0.0, "O": 0.09, "Hf": 0.0, "Pa": 0.89, "V": 0.02}, "threshold_shift_V": -0.572, "largest_force_left_eV_per_angstrom": 0.082, "dopants": {"Pa": {"effective_coordination_number": 5.38, "oxygen_bond_angstrom": 2.171, "share_of_its_oxygens_on_Si": 0.15, "share_of_its_oxygens_on_Hf": 0.58}, "V": {"effective_coordination_number": 3.91, "oxygen_bond_angstrom": 1.705, "share_of_its_oxygens_on_Si": 0.25, "share_of_its_oxygens_on_Hf": 0.25}}, "Si_O_Si_bridges": 44, "oxygens_on_one_Si": 8, "O_O_bonds": 0}, "structure_from_the_learned_potentials": {"cell_angstrom": [10.5, 10.5, 30.0], "elements": "Si O O O O Si Si O O O Si O Si O O Si Si O Si Si O O O O O O O Si O O Si O O O O O O O Si O Si Si O O Si O Si O O O O Si O O O O Si O O O Si O O Si O O Si O O Si Si Si O Hf Hf O O O O O O O O Hf O Hf O O O O O Hf O Hf O Hf O O O O O Hf Hf O O Hf Hf O O O O O Hf Hf O O O O Hf Hf O O O O Hf Hf O O O O Hf Hf O O Hf Hf O Hf Hf O O O Hf O O Pa O O O O V O O O O O Pa O O O Pa O O O O O Pa O Pa V O Pa", "tags": "0000010110110111001010101011001011000011011001010110110111100001101001002212221211111122212121211221211122121112221111221221121112222221122122111111111111111111111111111111", "positions_angstrom": [[2.89, 8.423, 5.835], [7.888, 6.806, 6.183], [8.286, 2.009, 7.162], [9.665, 8.575, 5.687], [4.387, 8.602, 5.26], [3.66, 10.443, 13.277], [6.776, 9.222, 8.716], [4.223, 3.516, 9.788], [0.276, 2.134, 11.181], [8.072, 8.752, 7.853], [0.747, 9.794, 12.236], [0.001, 6.481, 10.337], [1.938, 3.24, 6.902], [7.391, 0.087, 9.366], [9.237, 4.125, 10.525], [9.149, 5.641, 9.967], [1.843, 8.073, 8.376], [3.144, 2.26, 6.422], [7.385, 6.489, 12.14], [1.388, 6.0, 6.377], [5.931, 1.847, 10.587], [4.971, 0.527, 5.67], [8.615, 7.28, 12.779], [1.742, 9.541, 5.478], [9.284, 3.22, 13.088], [8.966, 5.626, 8.371], [7.786, 6.282, 10.568], [9.413, 2.882, 11.531], [0.643, 9.047, 7.835], [0.4, 2.81, 6.598], [0.726, 1.126, 10.015], [2.182, 4.626, 6.139], [0.709, 8.147, 12.283], [0.415, 5.339, 12.815], [7.006, 9.18, 5.425], [5.868, 2.868, 6.114], [1.496, 6.551, 7.908], [10.315, 5.756, 6.079], [1.273, 7.181, 11.064], [5.961, 8.57, 9.972], [8.16, 8.385, 6.258], [7.153, 0.811, 10.779], [5.452, 8.847, 17.461], [10.125, 0.452, 6.207], [8.85, 5.644, 6.748], [2.319, 1.495, 9.897], [0.329, 9.528, 6.297], [2.049, 8.091, 9.956], [4.987, 1.571, 8.174], [8.346, 1.703, 11.268], [2.454, 6.284, 11.712], [9.874, 1.693, 7.179], [0.551, 10.16, 10.666], [6.925, 10.095, 11.891], [2.157, 7.042, 5.4], [6.1, 7.493, 12.295], [5.803, 8.889, 11.572], [2.01, 3.909, 11.068], [7.067, 5.071, 12.852], [5.635, 9.435, 7.59], [4.702, 1.822, 6.581], [6.578, 3.609, 8.476], [3.113, 8.473, 7.452], [1.882, 4.881, 12.348], [10.058, 10.399, 13.114], [1.97, 3.516, 8.487], [2.664, 3.105, 9.869], [10.328, 1.296, 8.664], [8.047, 4.34, 6.284], [5.482, 2.666, 9.268], [7.188, 3.207, 7.006], [5.518, 9.542, 5.976], [3.495, 2.115, 22.913], [10.494, 0.645, 24.306], [7.567, 9.027, 17.175], [6.99, 2.115, 22.917], [5.24, 4.602, 24.682], [5.246, 7.043, 24.733], [5.267, 8.734, 21.042], [5.246, 9.852, 24.679], [6.605, 9.701, 15.47], [8.754, 2.84, 16.582], [8.799, 0.676, 20.145], [3.614, 10.154, 20.606], [1.485, 5.804, 20.613], [8.69, 7.263, 19.718], [10.492, 4.643, 22.725], [10.489, 7.366, 22.92], [10.5, 9.894, 22.721], [9.136, 5.314, 15.017], [1.747, 9.849, 24.677], [3.338, 4.629, 20.624], [3.492, 4.643, 22.727], [7.107, 4.567, 20.633], [10.493, 2.117, 22.919], [5.246, 7.618, 19.196], [8.924, 10.494, 16.56], [3.493, 7.364, 22.923], [8.741, 4.602, 24.681], [0.737, 4.522, 16.719], [6.997, 7.362, 22.914], [8.879, 1.382, 18.055], [10.079, 6.735, 14.036], [10.335, 3.059, 18.948], [1.747, 1.791, 24.729], [3.496, 0.645, 24.304], [10.359, 4.5, 20.585], [8.739, 7.047, 24.74], [7.372, 1.51, 14.18], [8.85, 5.854, 21.106], [8.791, 8.793, 21.14], [3.499, 9.889, 22.722], [6.993, 5.896, 24.31], [8.741, 3.232, 23.208], [5.27, 0.739, 20.461], [5.62, 2.18, 16.894], [0.246, 0.549, 18.49], [5.158, 6.095, 17.776], [6.992, 0.647, 24.308], [8.742, 8.482, 23.205], [7.253, 4.05, 18.628], [1.74, 4.599, 24.681], [8.747, 9.855, 24.673], [1.82, 0.72, 20.516], [1.908, 7.43, 19.538], [1.742, 8.48, 23.205], [6.697, 6.4, 19.998], [1.763, 8.76, 21.129], [3.32, 3.662, 18.81], [5.241, 1.795, 24.735], [5.242, 3.234, 23.208], [5.246, 8.48, 23.206], [1.737, 7.041, 24.735], [6.993, 9.892, 22.724], [10.488, 5.895, 24.311], [6.992, 10.244, 20.512], [1.696, 3.345, 20.999], [1.744, 3.233, 23.205], [3.49, 5.894, 24.312], [9.906, 5.667, 18.916], [8.741, 1.795, 24.735], [6.994, 4.64, 22.726], [0.017, 10.001, 20.488], [7.193, 8.681, 19.223], [3.355, 0.825, 18.234], [8.84, 4.914, 17.217], [0.002, 8.35, 19.295], [3.435, 8.802, 19.135], [2.043, 6.723, 17.678], [3.391, 4.878, 16.045], [3.706, 2.883, 14.273], [3.18, 2.129, 15.656], [8.697, 3.344, 21.111], [6.887, 4.824, 16.055], [5.241, 3.486, 14.575], [9.096, 8.374, 15.064], [5.17, 4.201, 17.247], [8.277, 7.12, 17.569], [2.115, 10.282, 12.883], [1.329, 6.715, 15.079], [1.733, 2.09, 18.773], [3.799, 6.446, 20.035], [3.979, 1.553, 13.135], [4.452, 9.54, 12.16], [2.675, 4.119, 13.528], [7.092, 0.389, 18.232], [4.808, 0.254, 16.685], [5.223, 3.832, 21.006], [7.621, 3.616, 14.332], [1.894, 5.684, 16.335], [3.946, 10.059, 14.823], [8.344, 10.142, 14.312]]}, "structure_after_r2SCAN": {"cell_angstrom": [10.5, 10.5, 30.0], "elements": "Si O O O O Si Si O O O Si O Si O O Si Si O Si Si O O O O O O O Si O O Si O O O O O O O Si O Si Si O O Si O Si O O O O Si O O O O Si O O O Si O O Si O O Si O O Si Si Si O Hf Hf O O O O O O O O Hf O Hf O O O O O Hf O Hf O Hf O O O O O Hf Hf O O Hf Hf O O O O O Hf Hf O O O O Hf Hf O O O O Hf Hf O O O O Hf Hf O O Hf Hf O Hf Hf O O O Hf O O Pa O O O O V O O O O O Pa O O O Pa O O O O O Pa O Pa V O Pa", "tags": "0000010110110111001010101011001011000011011001010110110111100001101001002212221211111122212121211221211122121112221111221221121112222221122122111111111111111111111111111111", "positions_angstrom": [[2.89, 8.423, 5.835], [7.888, 6.806, 6.183], [8.286, 2.009, 7.162], [9.665, 8.575, 5.687], [4.387, 8.602, 5.26], [3.729, 10.397, 13.246], [6.776, 9.222, 8.716], [4.217, 3.517, 9.785], [0.278, 2.084, 11.196], [8.072, 8.752, 7.853], [0.814, 9.749, 12.241], [0.078, 6.418, 10.361], [1.938, 3.24, 6.902], [7.38, 0.09, 9.369], [9.287, 4.085, 10.452], [9.212, 5.622, 9.959], [1.843, 8.073, 8.376], [3.144, 2.26, 6.422], [7.534, 6.534, 12.214], [1.388, 6.0, 6.377], [5.936, 1.859, 10.58], [4.971, 0.527, 5.67], [8.768, 7.331, 12.86], [1.742, 9.541, 5.478], [9.293, 3.312, 13.03], [8.966, 5.626, 8.371], [7.91, 6.299, 10.645], [9.429, 2.872, 11.499], [0.643, 9.047, 7.835], [0.4, 2.81, 6.598], [0.735, 1.1, 10.011], [2.182, 4.626, 6.139], [0.816, 8.105, 12.289], [0.577, 5.327, 12.936], [7.006, 9.18, 5.425], [5.868, 2.868, 6.114], [1.496, 6.551, 7.908], [10.315, 5.756, 6.079], [1.348, 7.15, 11.055], [6.009, 8.532, 9.979], [8.16, 8.385, 6.258], [7.148, 0.818, 10.78], [5.556, 8.767, 17.554], [10.125, 0.452, 6.207], [8.85, 5.644, 6.748], [2.323, 1.482, 9.878], [0.329, 9.528, 6.297], [2.08, 8.086, 9.947], [4.987, 1.571, 8.174], [8.344, 1.706, 11.272], [2.547, 6.252, 11.662], [9.874, 1.693, 7.179], [0.593, 10.132, 10.675], [6.915, 10.118, 11.9], [2.157, 7.042, 5.4], [6.246, 7.53, 12.353], [5.852, 8.868, 11.571], [2.004, 3.863, 11.091], [7.218, 5.144, 12.967], [5.635, 9.435, 7.59], [4.702, 1.822, 6.581], [6.578, 3.609, 8.476], [3.113, 8.473, 7.452], [2.004, 4.87, 12.348], [10.109, 10.29, 13.143], [1.97, 3.516, 8.487], [2.662, 3.092, 9.865], [10.328, 1.296, 8.664], [8.047, 4.34, 6.284], [5.478, 2.671, 9.262], [7.188, 3.207, 7.006], [5.518, 9.542, 5.976], [3.611, 2.074, 23.054], [10.61, 0.604, 24.447], [7.694, 8.928, 17.251], [7.106, 2.073, 23.058], [5.356, 4.561, 24.824], [5.362, 7.002, 24.874], [5.405, 8.677, 21.174], [5.362, 9.81, 24.82], [6.702, 9.735, 15.607], [8.929, 2.805, 16.707], [8.848, 0.6, 20.226], [3.74, 10.054, 20.79], [1.618, 5.759, 20.759], [8.794, 7.218, 19.85], [10.608, 4.602, 22.866], [10.605, 7.325, 23.061], [10.616, 9.853, 22.862], [9.228, 5.274, 15.136], [1.863, 9.808, 24.818], [3.463, 4.592, 20.755], [3.608, 4.602, 22.868], [7.22, 4.53, 20.765], [10.609, 2.076, 23.06], [5.366, 7.561, 19.295], [9.068, 10.404, 16.699], [3.609, 7.323, 23.064], [8.857, 4.561, 24.822], [0.836, 4.625, 16.811], [7.113, 7.321, 23.055], [8.931, 1.306, 18.136], [10.179, 6.679, 14.141], [10.454, 3.082, 19.038], [1.863, 1.749, 24.87], [3.612, 0.603, 24.445], [10.471, 4.469, 20.715], [8.855, 7.006, 24.881], [7.74, 1.459, 14.303], [8.961, 5.815, 21.239], [8.899, 8.75, 21.27], [3.615, 9.848, 22.863], [7.109, 5.855, 24.451], [8.857, 3.191, 23.349], [5.363, 0.668, 20.549], [5.663, 2.156, 16.862], [0.338, 0.552, 18.666], [5.324, 5.999, 17.948], [7.108, 0.606, 24.449], [8.858, 8.441, 23.346], [7.408, 4.016, 18.758], [1.856, 4.558, 24.822], [8.863, 9.814, 24.814], [1.984, 0.661, 20.597], [2.021, 7.389, 19.688], [1.858, 8.439, 23.346], [6.816, 6.381, 20.158], [1.876, 8.716, 21.265], [3.449, 3.632, 18.925], [5.357, 1.754, 24.876], [5.358, 3.193, 23.349], [5.362, 8.439, 23.347], [1.853, 7.0, 24.876], [7.109, 9.851, 22.866], [10.604, 5.854, 24.452], [7.08, 10.167, 20.676], [1.818, 3.28, 21.08], [1.86, 3.191, 23.346], [3.606, 5.853, 24.454], [10.048, 5.661, 19.059], [8.857, 1.754, 24.876], [7.11, 4.599, 22.867], [0.109, 9.958, 20.607], [7.323, 8.665, 19.308], [3.385, 0.819, 18.072], [9.049, 4.83, 17.373], [0.119, 8.328, 19.428], [3.562, 8.761, 19.281], [2.196, 6.765, 17.786], [3.528, 4.948, 16.164], [3.921, 2.837, 14.069], [3.35, 2.195, 15.448], [8.818, 3.31, 21.248], [7.018, 4.649, 16.185], [5.49, 3.392, 14.384], [9.085, 8.3, 15.24], [5.258, 4.142, 17.359], [8.366, 7.012, 17.705], [2.161, 10.266, 12.92], [1.423, 6.79, 15.185], [1.842, 2.052, 18.952], [3.915, 6.406, 20.159], [4.088, 1.483, 12.947], [4.457, 9.432, 12.14], [2.932, 4.179, 13.47], [7.117, 0.362, 18.22], [4.946, 0.175, 16.745], [5.342, 3.795, 21.149], [7.733, 3.639, 14.398], [2.035, 5.758, 16.429], [4.103, 10.096, 14.79], [8.438, 10.051, 14.384]]}, "run_times": ["melt and quench of 2 cells with the learned potential PET-MAD, 64 runs (172 atoms): 1,989 to 6,439 s each on 4 vCPUs (AMD EPYC, Intel Xeon).", "r²SCAN relaxation, 128 runs (172 atoms): 423 to 2,079 s each on 16 vCPUs (AMD EPYC, Intel Xeon).", "HSE06 single point, 4 runs (172 atoms): 623 to 1,666 s each on 16 vCPUs (AMD EPYC, Intel Xeon)."]}